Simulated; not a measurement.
{"formula": "Zr6RhAu", "space_group": "Pm-3", "property": "electric field gradients and quadrupole couplings", "method": {"name": "r²SCAN", "program": "dft", "known_error": "In our tests on 74 crystals, 83 quadrupole couplings of various elements lay typically 10% from the measured ones, and within 25% four times in five, though small ones can be far off."}, "notes": ["The gradients are for atoms at rest. Vzz is the tensor's principal value of largest size. A coupling is the size of eQVzz/h, for the isotope's tabulated quadrupole moment Q (Stone, IAEA, INDC(NDS)-0833, 2021).", "Spin–orbit coupling is left out, which can move the gradients at and beside Au. In our tests it moved some heavy elements' by next to nothing, and Bi's in Bi₂Se₃ by over half."], "values": {"sites": {"Zr": {"Vzz_1e21_V_per_m2": 14.0, "asymmetry": 0.16, "Vzz_axis": "along ⟨100⟩ (towards a neighbouring Zr)", "isotope": "91Zr", "quadrupole_coupling_size_MHz": 59.6, "highest_NQR_line_MHz": 17.8}, "Rh": {"Vzz_1e21_V_per_m2": 0.0}, "Au": {"Vzz_1e21_V_per_m2": 0.0}}}, "structure": {"cell": {"a": 5.467}, "sites": [["Zr", "6f", 0.2472, 0, 0.5], ["Rh", "1a", 0, 0, 0], ["Au", "1b", 0.5, 0.5, 0.5]], "relaxed_in": "r²SCAN", "starting_structure": "a calculated one from the Alexandria database"}, "ground_state": {"method": "r²SCAN", "program": "dft", "energy_above_hull_meV_per_atom": 66, "magnetic_order": "none"}, "run_times": {"this_property": ["r²SCAN single point with electric field gradients (8 atoms, 2,662 k-points): 9 s on 16 vCPUs (AMD EPYC).", "r²SCAN single point with electric field gradients (8 atoms, 1,372 k-points): 25 s on 4 vCPUs (Intel Xeon).", "Together these used 4.1 vCPU-minutes."]}}